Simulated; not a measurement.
{"title": "On bare hexagonal La₂O₃(0001), one La atom takes 3 OCH₃", "sort": "removal by an acid", "process": "A model of a step in thermal atomic layer etching. Materials and reagents are varied systematically, so this pair needn't be a known or workable etch.", "surface": "bare hexagonal La₂O₃(0001). The reacting atom is one of the top La atoms, chosen for its low coordination. It starts with 6 O as neighbours.", "notation": "Each energy is that of its equation's right side less the left, so it's negative where energy is released. What isn't in square brackets is a gas.", "series": [{"series": "On oxides, a metal atom takes 3 OCH₃", "what_changes": "the surface", "here": "bare hexagonal La₂O₃(0001)"}, {"series": "On bare hexagonal La₂O₃(0001), one La atom takes 3 of an anionic ligand", "what_changes": "the ligand", "here": "OCH₃"}, {"series": "On bare hexagonal La₂O₃(0001), one La atom takes one OCH₃ after another", "what_changes": "their number", "here": 3}, {"series": "On oxides, a metal atom takes as many OCH₃ as its valence", "what_changes": "the surface", "here": "bare hexagonal La₂O₃(0001)"}], "method": {"slab": "The slab was cut from the bulk crystal, with 2 layers of five planes, of which the lowest is held. Its back is bare and relaxed. For this record DFT relaxed all but the 45 held atoms of the slab's 90 (La₃₆O₅₄), in a periodic cell of 11.79 by 11.79 Å at 120° (1.20 nm²) that is 30 Å high.", "dft": "Plane-wave PAW DFT in our DFT code, with a cutoff of 570 eV (around which the plane waves fade out), a 2×2 mesh of k-points shifted from Γ by 0.5 and 0.5 of a step, Gaussian smearing of 0.02 eV and a dipole correction. Each gas is one molecule in a box, at the same cutoff. Structures were converged on r²SCAN+rVV10's own forces, to 0.03 eV/Å unless a doubt says otherwise, by our optimiser, in which a learned potential only chooses the next point. Each energy is then a single point with a search for lower electronic states, magnetic ones included. The values in HSE06-D3(BJ), rev-vdW-DF2, RPBE and ωB97M-V are such single points on r²SCAN+rVV10's structures, and not those methods' own minima or saddles. RPBE has no dispersion term, so can put a state that dispersion binds, as it does a large adsorbed molecule, far too high.", "search": "Each changed surface was searched with the potential PET-MAD-S 1.6, learned from r²SCAN without spin, with D3(BJ) added, in 432 to 480 relaxations from random starts, short hot dynamics, ligands placed anew, hops of anions and hops of protons. Only forms in which every ligand is whole and bonded to the reacting atom, and no other metal atom has moved by over 1.6 Å, were counted. Those counts include a deeper search, from new starts and with more moves of anions, for the surface with 2 OCH₃ on its La atom and 2 H on its O atoms, the surface with 3 OCH₃ on its La atom and 3 H on its O atoms and the surface without its La atom and with 3 H in its place. The vacancy was also searched without the limit on moves, which gained 0.1 eV at most. Molecules' shapes and spins were searched with the learned potential OrbMol-v2. DFT relaxed the lowest one or few of each, and its own lowest is given. A lower form may exist.", "crystal": "The bulk crystal is La₂O₃ in the space group P-3m1, relaxed in r²SCAN+rVV10, with a 6×6×3 mesh of k-points."}, "known_errors": ["This sort missed our check against whether acetylacetone etches oxide powders continuously, a little or not at all, which tests only an order. Over 9 cases, the energy of an atom's whole removal from one flat face in r²SCAN+rVV10 put 7 of 20 like pairs (35%) in the measured order, where the mark was 75% and chance gives 50%. So these energies alone don't tell which oxides an acid etches. No other acid was tested. Split afterwards, 4 of 6 pairs of one valence were right, but only 3 of the other 14. The likely reason is that these energies lack the entropy of the gas that is used up, and so favour a metal that takes more ligands.", "A search with twice the effort and another seed led DFT to a form of one of the changed surfaces over 0.1 eV lower in 11 of 46 repeated cases (by up to 1.33 eV). Those repeats were made without any deeper search. On halides, slabs with 1.5 to 2.1 times the atoms changed 12 cases' energies by 0.076 eV on average (2.1% of their mean size), and by at most 0.22. VASP, on the same structures and where it found the same total moments, changed 26 cases' energies by 0.035 eV on average (1.3% of their mean size), and by at most 0.18. A finer k-mesh changed 24 cases' energies by 0.007 eV on average (0.2% of their mean size), and by at most 0.08.", "With two or more ligands on the atom, one search alone can miss a far lower form. ", "Molecules and crystals passed our check of the changes between like cases, against measured or tabulated enthalpies, which include the vibrations that these energies lack. r²SCAN+rVV10's mean errors, with their shares of the enthalpies' mean size, were 0.17 eV (5%) for 19 sublimations of halides, 0.10 eV (9%) for 13 gaseous dimers and adducts, 0.31 eV (33%) for 9 gas reactions that each exchange two to four F for Cl (half of it from InF₃ alone) and 0.33 eV (35%) for 4 reactions that form gaseous acetylacetonates. In the first two groups its values mostly lie above the enthalpies. On r²SCAN+rVV10's structures the four shares were 4, 8, 50 and 52% in HSE06-D3(BJ); 11, 10, 39 and 46% in rev-vdW-DF2; 43, 42, 41 and 53% in RPBE; 4, 5, 35 and 24% in ωB97M-V.", "Energies are electronic ones, extrapolated to no smearing, with no zero-point, thermal or entropy terms and no spin–orbit coupling. They hold for this slab and coverage, and the slab's size wasn't varied for this case.", "These are differences between minima. No barrier was calculated, nor any decomposition of the ligands, and each gas is the one written molecule, though some would condense or form larger ones."], "values": [{"quantity": "energy to take up the last ligand from its acid", "definition": "[the surface with 2 OCH₃ on its La atom and 2 H on its O atoms] + CH₃OH → [the surface with 3 OCH₃ on its La atom and 3 H on its O atoms]", "eV": {"r²SCAN+rVV10": -1.53, "HSE06-D3(BJ)": -1.62, "rev-vdW-DF2": -1.38, "RPBE": -0.79, "ωB97M-V": -1.53}, "agreement": "The 4 methods with dispersion agree on the sign, and span 0.24 eV, or 16% of r²SCAN+rVV10's value. RPBE, without dispersion, has the same sign as r²SCAN+rVV10."}, {"quantity": "energy for the atom to leave with its ligands", "definition": "[the surface with 3 OCH₃ on its La atom and 3 H on its O atoms] → [the surface without its La atom and with 3 H in its place] + La(OCH₃)₃", "eV": {"r²SCAN+rVV10": 4.81, "HSE06-D3(BJ)": 5.03, "rev-vdW-DF2": 4.14, "RPBE": 1.54, "ωB97M-V": 4.9}, "agreement": "The 4 methods with dispersion agree on the sign, and span 0.89 eV, or 19% of r²SCAN+rVV10's value. RPBE, without dispersion, has the same sign as r²SCAN+rVV10."}, {"quantity": "energy of the whole removal from this site", "definition": "[the starting surface] + 3 CH₃OH → [the surface without its La atom and with 3 H in its place] + La(OCH₃)₃", "eV": {"r²SCAN+rVV10": 0.82, "HSE06-D3(BJ)": 0.94, "rev-vdW-DF2": 0.68, "RPBE": 0.03, "ωB97M-V": 0.92}, "agreement": "The 4 methods with dispersion agree on the sign, and span 0.26 eV, or 32% of r²SCAN+rVV10's value."}, {"quantity": "energy of the whole removal from the bulk crystal", "definition": "[one La atom's share of the bulk crystal] + 3 CH₃OH → La(OCH₃)₃ + 1.5 H₂O", "eV": {"r²SCAN+rVV10": 2.35, "HSE06-D3(BJ)": 2.51, "rev-vdW-DF2": 2.06, "RPBE": 1.13, "ωB97M-V": 2.49}, "agreement": "The 4 methods with dispersion agree on the sign, and span 0.45 eV, or 19% of r²SCAN+rVV10's value. RPBE, without dispersion, has the same sign as r²SCAN+rVV10."}], "notes": ["With 3 OCH₃, 1 of the surface's own O has changed site. That state's energy includes this, on which the methods can differ much."], "states": {"about": "All of these are r²SCAN+rVV10's, unless a key names another method. An atom's number is its place in the cell, and a bonded neighbour is any atom within about 1.3 times the sum of the covalent radii. A slab's gap and edges are those of the whole thin slab at its k-points, surface states and underside included, so they aren't the material's own. Those points omit Γ, so they can overstate even the slab's gap, and serve only to compare states. Where a molecule has no bound empty level, its LUMO is a state of its box. The dipole is the whole cell's, and is positive where its positive end is on top. Numbers differ from state to state. Positions are those of the reacting atom, its ligands and their bonded neighbours, or of the atoms around a vacancy, with the vacuum along +z.", "each": [{"state": "the starting surface", "formula": "La₃₆O₅₄", "bonded_neighbours_Å": {"La78": "O87 2.35, O90 2.35, O86 2.35, O69 2.72, O70 2.72, O72 2.72"}, "bonds_that_tie_it_to_the_surface_Å": {"La78": [2.35, 2.35, 2.35, 2.72, 2.72, 2.72]}, "bader_charges_e": {"La78": 2.09}, "gap_eV": {"r²SCAN+rVV10": 4.45, "HSE06-D3(BJ)": 5.39}, "band_edges_from_the_vacuum_eV": {"r²SCAN+rVV10": {"highest_filled": -5.74, "lowest_empty": -1.29}, "HSE06-D3(BJ)": {"highest_filled": -6.37, "lowest_empty": -0.98}}, "dipole_e_Å": 0.01, "positions_Å": "O69 0.00 6.80 14.16; O70 1.96 10.20 14.16; O72 3.92 6.80 14.16; La78 1.96 7.94 15.67; O86 1.96 5.67 16.27; O87 0.00 9.07 16.27; O90 3.92 9.07 16.27"}, {"state": "the surface with 2 OCH₃ on its La atom and 2 H on its O atoms", "formula": "La₃₆C₂H₈O₅₆", "other_starts_relaxed_by_dft_lie_higher_by_eV": [0.0, 0.02, 0.09], "bonded_neighbours_Å": {"La78": "8 O at 2.35 to 3.06", "H91": "O87 0.97", "H102": "O82 0.96"}, "bonds_that_tie_it_to_the_surface_Å": {"La78": [2.35, 2.35, 2.68, 2.8, 2.92, 3.06]}, "ligands'_bonds_to_metal_atoms_Å": ["OCH₃: O92–La78 2.44, O92–La81 2.48", "OCH₃: O97–La76 3.04, O97–La78 2.49, O97–La79 2.65, C98–La79 2.95"], "rise_from_its_starting_place_Å": 0.19, "bader_charges_e": {"La78": 2.13, "O92": -1.25, "O97": -1.25, "sum over the ligands": -1.5}, "gap_eV": {"r²SCAN+rVV10": 4.23, "HSE06-D3(BJ)": 5.04}, "dipole_e_Å": 0.19}, {"state": "the surface with 3 OCH₃ on its La atom and 3 H on its O atoms", "formula": "La₃₆C₃H₁₂O₅₇", "other_starts_relaxed_by_dft_lie_higher_by_eV": [0.0, 0.13, 0.33, 0.34, 0.36, 0.36], "bonded_neighbours_Å": {"La78": "O90 2.35, O91 2.46, O86 2.48, O97 2.57, O103 2.62, O87 2.63, O69 2.66", "H96": "O87 0.96", "H102": "O68 1.00, La74 2.67", "H108": "O72 0.96"}, "bonds_that_tie_it_to_the_surface_Å": {"La78": [2.35, 2.48, 2.63, 2.66]}, "ligands'_bonds_to_metal_atoms_Å": ["OCH₃: O91–La74 2.45, O91–La78 2.46", "OCH₃: O97–La77 2.48, O97–La78 2.57, O97–La81 2.67", "OCH₃: O103–La78 2.62, O103–La79 2.45, O103–La81 2.57"], "rise_from_its_starting_place_Å": 0.21, "bader_charges_e": {"La78": 2.16, "O91": -1.26, "O97": -1.25, "O103": -1.27, "sum over the ligands": -2.27}, "gap_eV": {"r²SCAN+rVV10": 4.17, "HSE06-D3(BJ)": 5.03}, "band_edges_from_the_vacuum_eV": {"r²SCAN+rVV10": {"highest_filled": -5.27, "lowest_empty": -1.1}, "HSE06-D3(BJ)": {"highest_filled": -5.9, "lowest_empty": -0.87}}, "dipole_e_Å": 0.21, "positions_Å": "O68 1.96 2.89 14.12; O69 -0.12 7.01 14.33; O72 6.11 4.18 17.46; La74 -0.18 4.56 15.93; La77 4.21 4.42 15.99; La78 1.97 7.58 15.88; La79 3.95 11.47 15.58; La81 5.71 7.97 15.76; O86 2.02 5.19 15.22; O87 0.02 9.09 16.78; O90 3.74 7.41 14.34; O91 0.74 6.20 17.50; C92 0.18 6.59 18.72; H93 0.34 5.84 19.50; H94 0.64 7.52 19.11; H95 -0.91 6.75 18.65; H96 -0.02 8.97 17.74; O97 3.94 6.57 17.19; C98 3.81 6.18 18.53; H99 3.51 5.12 18.63; H100 4.75 6.29 19.09; H101 3.02 6.75 19.05; H102 1.99 3.77 14.60; O103 3.74 9.32 16.72; C104 3.66 9.50 18.11; H105 3.70 10.57 18.39; H106 2.71 9.11 18.52; H107 4.47 8.99 18.65; H108 6.28 3.54 18.16"}, {"state": "CH₃OH", "formula": "CH₄O", "bonded_neighbours_Å": {"H1": "O2 0.96"}, "bader_charges_e": {"H1": 0.56, "O2": -1.11}}, {"state": "the surface without its La atom and with 3 H in its place", "formula": "La₃₅H₃O₅₄", "other_starts_relaxed_by_dft_lie_higher_by_eV": [0.25, 0.39, 0.44], "bonded_neighbours_Å": {"H90": "O85 0.96", "H91": "O86 0.96", "H92": "O89 0.96", "O85": "H90 0.96, La77 2.44, La74 2.44", "O86": "H91 0.96, La76 2.44, La75 2.45", "O89": "H92 0.96, La78 2.44, La80 2.45", "O70": "La61 2.47, La78 2.58, La76 2.59, La63 2.83, La60 2.84", "O72": "La62 2.45, La80 2.49, La77 2.66, La63 2.74, La59 2.90", "O69": "La56 2.45, La75 2.50, La74 2.65, La60 2.75, La59 2.90"}, "gap_eV": {"r²SCAN+rVV10": 4.36, "HSE06-D3(BJ)": 5.16}, "dipole_e_Å": 0.13, "positions_Å": "O69 -0.36 6.74 14.15; O70 1.97 10.51 14.17; O72 4.28 6.75 14.15; O85 1.96 5.69 15.98; O86 -0.29 9.24 16.77; O89 4.24 9.26 16.80; H90 1.97 6.66 15.94; H91 0.30 8.89 17.44; H92 3.72 8.95 17.55"}, {"state": "La(OCH₃)₃", "formula": "LaC₃H₉O₃", "bonded_neighbours_Å": {"La1": "O12 2.15, O7 2.15, O2 2.15"}, "bader_charges_e": {"La1": 2.13, "O2": -1.26, "O7": -1.26, "O12": -1.26}, "homo_lumo_gap_eV": {"r²SCAN+rVV10": 4.56, "HSE06-D3(BJ)": 5.1}, "positions_Å": "La1 9.63 8.58 9.04; O2 8.28 8.67 10.71; C3 7.54 8.87 11.88; H4 7.36 7.93 12.41; H5 6.56 9.32 11.65; H6 8.06 9.55 12.57; O7 11.58 7.87 9.58; C8 12.86 7.57 10.05; H9 13.57 7.42 9.22; H10 13.26 8.39 10.67; H11 12.87 6.66 10.66; O12 9.70 10.43 7.94; C13 9.83 11.72 7.42; H14 9.97 11.69 6.33; H15 8.94 12.32 7.62; H16 10.70 12.24 7.84"}, {"state": "H₂O", "formula": "H₂O", "bonded_neighbours_Å": {"H1": "O2 0.96"}, "bader_charges_e": {"H1": 0.57, "O2": -1.14}}]}, "run_times": ["r²SCAN+rVV10 relaxation in our DFT code, with the learned potential PET-MAD choosing the steps, 20 runs (90 to 108 atoms): 78 to 642 s each on 16 vCPUs (AMD EPYC, Intel Xeon).", "r²SCAN+rVV10 single point in our DFT code, with a search for lower electronic states, 20 runs (90 to 108 atoms): 153 to 947 s each on 16 vCPUs (AMD EPYC, Intel Xeon).", "search for low forms with the learned potential PET-MAD and D3(BJ), 9 runs (92 to 108 atoms): 819 to 3,362 s each on 16 vCPUs (AMD EPYC, Intel Xeon).", "search for low forms with the learned potential PET-MAD and D3(BJ) (90 atoms): 1,950 s on 32 vCPUs (AMD EPYC).", "rev-vdW-DF2 single point in our DFT code, with a search for lower electronic states, 5 runs (90 to 108 atoms): 117 to 578 s each on 16 vCPUs (AMD EPYC, Intel Xeon).", "RPBE single point in our DFT code, with a search for lower electronic states, 5 runs (90 to 108 atoms): 108 to 225 s each on 16 vCPUs (AMD EPYC).", "HSE06-D3(BJ) single point in our DFT code, with a search for lower electronic states, 3 runs (90 to 92 atoms): 26 to 36 s each on one H200.", "ωB97M-V single point in our DFT code, with a search for lower electronic states, 2 runs (90 to 92 atoms): 84 to 90 s each on one H200.", "HSE06-D3(BJ) single point in our DFT code, with a search for lower electronic states, 2 runs (102 to 108 atoms): 30 to 41 s each on one H100.", "ωB97M-V single point in our DFT code, with a search for lower electronic states, 3 runs (92 to 108 atoms): 91 to 93 s each on one H100.", "search for a molecule's low forms with the learned potential OrbMol-v2, 3 runs (3 to 16 atoms): 8 to 37 s each on 8 vCPUs (AMD EPYC, Intel Xeon).", "r²SCAN+rVV10 relaxation of a molecule in our DFT code, with the learned potential OrbMol-v2 choosing the steps, 3 runs (3 to 16 atoms): 14 to 79 s each on 16 vCPUs (AMD EPYC, Intel Xeon).", "r²SCAN+rVV10 single point of a molecule in our DFT code, with a search for lower electronic states, 2 runs (3 to 6 atoms): 32 to 38 s each on 8 vCPUs (AMD EPYC).", "rev-vdW-DF2 single point of a molecule in our DFT code, with a search for lower electronic states, 2 runs (3 to 6 atoms): 18 to 20 s each on 8 vCPUs (AMD EPYC).", "RPBE single point of a molecule in our DFT code, with a search for lower electronic states, 2 runs (3 to 6 atoms): 11 to 15 s each on 8 vCPUs (AMD EPYC).", "HSE06-D3(BJ) single point of a molecule in our DFT code, with a search for lower electronic states, 2 runs (3 to 6 atoms): 20 to 24 s each on 8 vCPUs (AMD EPYC).", "ωB97M-V single point of a molecule in our DFT code, with a search for lower electronic states, 2 runs (3 to 6 atoms): 66 to 80 s each on 8 vCPUs (AMD EPYC).", "a run of our DFT code that needed more memory (92 atoms): 259 s on 16 vCPUs (AMD EPYC).", "r²SCAN+rVV10 single point of a molecule in our DFT code, with a search for lower electronic states (16 atoms): 102 s on 16 vCPUs (Intel Xeon).", "rev-vdW-DF2 single point of a molecule in our DFT code, with a search for lower electronic states (16 atoms): 60 s on 16 vCPUs (Intel Xeon).", "RPBE single point of a molecule in our DFT code, with a search for lower electronic states (16 atoms): 22 s on 16 vCPUs (AMD EPYC).", "HSE06-D3(BJ) single point of a molecule in our DFT code, with a search for lower electronic states (16 atoms): 140 s on 16 vCPUs (Intel Xeon Platinum 8375C).", "ωB97M-V single point of a molecule in our DFT code, with a search for lower electronic states (16 atoms): 250 s on 16 vCPUs (Intel Xeon 6975P-C).", "r²SCAN+rVV10 single point of the bulk crystal in our DFT code, with a search for lower electronic states (5 atoms): 5 s on 16 vCPUs (AMD EPYC).", "rev-vdW-DF2 single point of the bulk crystal in our DFT code, with a search for lower electronic states (5 atoms): 4 s on 16 vCPUs (AMD EPYC).", "RPBE single point of the bulk crystal in our DFT code, with a search for lower electronic states (5 atoms): 5 s on 16 vCPUs (AMD EPYC).", "HSE06-D3(BJ) single point of the bulk crystal in our DFT code, with a search for lower electronic states (5 atoms): 13 s on one H200.", "ωB97M-V single point of the bulk crystal in our DFT code, with a search for lower electronic states (5 atoms): 15 s on one H200."]}